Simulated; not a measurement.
{"formula": "Al16Si2B6O37", "space_group": "C2/m", "property": "relaxed structure and formation energy", "method": {"name": "r²SCAN", "program": "dft", "known_error": "On oxides and halides in our tests, it missed measured formation enthalpies by 0.07 eV per atom and volumes by 1% on average. Its competing phases and elements may have used any of our builds. Put on one zero, their energies agreed within 0.13 meV per atom in nine of ten, but about one magnetic run in fifty ended in another state."}, "notes": ["A learned potential took the relaxation's first steps, and DFT finished it. No distortion of lower symmetry was looked for, except any that an order of spins or orbitals brings, so the crystal may be unstable against one.", "The hull is built from a list of measured and predicted phases of these elements, in the same method. Most of those were relaxed by a learned potential and then loosely by DFT, which in a few left the potential's cell as it was.", "A label such as Al1 counts that element's sites, in the structure's order.", "Our list of phases has no other structure of this formula, so none was compared.", "The gap in r²SCAN is typically 20 to 30% too narrow, by our tests."], "values": {"formation_energy_eV_per_atom": -3.126, "energy_above_hull_meV_per_atom": 0, "cohesive_energy_eV_per_atom": 6.55, "band_gap_eV": 5.1, "gap_is_direct": false, "least_direct_gap_eV": 5.12, "density_g_per_cm3": 3.07, "volume_Å3_per_atom": 10.16, "magnetic_order": "none", "dimensions_of_bonding": 3, "is_polar": false, "nearest_neighbours_Å": {"B–O": 1.35, "Si–O": 1.61, "Al–O": 1.73}, "neighbours": {"Al1, Al2 and Al7": "6 O at 1.82 to 2.06 Å [AlO₆ octahedron, uneven bonds, angles 80 to 98°]", "Al3 and Al6": "5 O at 1.77 to 1.95 Å [AlO₅ trigonal bipyramid]", "Al4 and Al5": "5 O (4 at 1.73 to 1.90 and 1 at 2.16 to 2.19 Å)", "Si": "4 O (1 at 1.61, 2 at 1.62 and 1 at 1.63 Å) [SiO₄ tetrahedron]", "B1": "4 O (2 at 1.45 and 2 at 1.48 Å)", "B2 and B3": "3 O at 1.35 to 1.40 Å", "O1": "2 Si at 1.61 Å (180° apart)", "O2, O3, O9, O10, O13, O14 and O15": "1 B at 1.35 to 1.48 Å and 2 Al at 1.77 to 1.96 Å", "O4 and O7": "3 Al at 1.73 to 1.82 Å", "O5": "1 Si at 1.63 Å and 2 Al at 1.89 Å", "O6 and O8": "4 Al (3 at 1.84 to 1.87 and 1 at 2.16 to 2.19 Å)", "O11": "4 Al (2 at 1.86, 1 at 1.90 and 1 at 1.95 Å)", "O12": "1 Si at 1.62 Å and 2 Al at 1.79 and 2.06 Å"}, "shortest_distances_of_other_pairs_Å": {"Al–Al": 2.74, "Al–Si": 3.15, "Si–Si": 3.23}, "lowest_mixture_of_other_formulas": [{"formula": "Al8O5(BO4)(BO3)3", "space_group": "C2/m", "share_of_atoms": 0.628, "formation_energy_eV_per_atom": -3.087}, {"formula": "Al7Si3O15(BO3)", "space_group": "Pnma", "share_of_atoms": 0.317, "formation_energy_eV_per_atom": -3.17, "structure_is_from": "the Materials Project"}, {"formula": "Al5O6(BO3)", "space_group": "Cmc2_1", "share_of_atoms": 0.055, "formation_energy_eV_per_atom": -3.2, "structure_is_from": "the Materials Project"}], "energy_above_that_mixture_meV_per_atom": -7}, "structure": {"cell": {"a": 14.766, "b": 5.571, "c": 15.081, "beta": 92.12}, "sites": [["Al", "4e", 0.25, 0.25, 0], ["Al", "4f", 0.25, 0.25, 0.5], ["Al", "4i", 0.0709, 0, 0.5676], ["Al", "4i", 0.1773, 0, 0.8419], ["Al", "4i", 0.3103, 0, 0.6575], ["Al", "4i", 0.3683, 0, 0.8372], ["Al", "8j", 0.0038, 0.246, 0.7421], ["Si", "4i", 0.0746, 0, 0.0809], ["B", "4i", 0.1216, 0, 0.3821], ["B", "4i", 0.3647, 0, 0.1365], ["B", "4i", 0.3973, 0, 0.3982], ["O", "2a", 0, 0, 0], ["O", "4i", 0.0555, 0, 0.4504], ["O", "4i", 0.0703, 0, 0.298], ["O", "4i", 0.0753, 0, 0.7818], ["O", "4i", 0.1763, 0, 0.0422], ["O", "4i", 0.1975, 0, 0.5619], ["O", "4i", 0.2652, 0, 0.7667], ["O", "4i", 0.2958, 0, 0.9335], ["O", "4i", 0.3318, 0, 0.4593], ["O", "4i", 0.4236, 0, 0.2073], ["O", "4i", 0.4236, 0, 0.722], ["O", "8j", 0.0642, 0.239, 0.141], ["O", "8j", 0.0673, 0.2847, 0.6328], ["O", "8j", 0.1674, 0.2878, 0.8998], ["O", "8j", 0.1796, 0.2154, 0.3936]], "relaxed_in": "r²SCAN", "before_relaxation": {"source": "a calculated one from the Open Quantum Materials Database", "space_group": "C2/m", "cell": {"a": 14.715, "b": 5.582, "c": 15.049, "beta": 91.99}, "sites": [["Al", "4e", 0.25, 0.25, 0], ["Al", "4f", 0.25, 0.25, 0.5], ["Al", "4i", 0.0705, 0, 0.5679], ["Al", "4i", 0.1767, 0, 0.8427], ["Al", "4i", 0.3081, 0, 0.6569], ["Al", "4i", 0.3682, 0, 0.8364], ["Al", "8j", 0.0035, 0.2464, 0.7419], ["Si", "4i", 0.0741, 0, 0.0817], ["B", "4i", 0.1228, 0, 0.3813], ["B", "4i", 0.3653, 0, 0.1364], ["B", "4i", 0.3981, 0, 0.399], ["O", "2a", 0, 0, 0], ["O", "4i", 0.0561, 0, 0.4502], ["O", "4i", 0.0718, 0, 0.2969], ["O", "4i", 0.0754, 0, 0.7809], ["O", "4i", 0.177, 0, 0.0439], ["O", "4i", 0.1975, 0, 0.5633], ["O", "4i", 0.2642, 0, 0.7665], ["O", "4i", 0.2954, 0, 0.9329], ["O", "4i", 0.3331, 0, 0.4614], ["O", "4i", 0.4226, 0, 0.2087], ["O", "4i", 0.423, 0, 0.7208], ["O", "8j", 0.0628, 0.2412, 0.1411], ["O", "8j", 0.0666, 0.2849, 0.6324], ["O", "8j", 0.1659, 0.2876, 0.9009], ["O", "8j", 0.1811, 0.2138, 0.3928]]}}, "notes_on_the_results": {"notes": ["Through its 5 to 6 O, each Al shares edges with 1 to 4 Al, and corners with 2 to 5 Al (Al–O–Al 112 to 154°), 0 to 2 Si and 0 to 4 B. Through its 4 O, Si shares corners with 6 Al and 1 Si (Si–O–Si 180°). Through its 4 O, B1 shares corners with 8 Al. Through their 3 O, B2 and B3 each share corners with 6 Al.", "The formation energy is relative to fcc Al, diamond Si, α-rhombohedral B and O₂ molecules.", "The relaxed crystal is itself among the listed phases, one from OQMD.", "No moments survive from a start with parallel spins.", "The band gap is indirect, from the zone-boundary point k = (1, 0, −0.5) to Γ. The least direct gap lies at Γ. Here k is in the reciprocal axes of the conventional cell."]}, "run_times": {"relaxation_and_ground_state": ["The learned potential PET-MAD, first guess at the structure, which DFT may not use (61 atoms): 38 s on 4 vCPUs (AMD EPYC).", "r²SCAN single point, 2 runs (61 atoms): 14 s (16 k-points, spin-polarised) and 21 s (80 k-points) on 16 vCPUs (AMD EPYC).", "r²SCAN relaxation (61 atoms, 16 k-points, 5 steps): 14 s on 16 vCPUs (AMD EPYC).", "r²SCAN single point with band energies, 2 runs (61 atoms, 16 k-points): 12 s (bands at 10 k-points) and 19 s (bands at 38 k-points) on 16 vCPUs (AMD EPYC).", "Together these used 24 vCPU-minutes."]}}